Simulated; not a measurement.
{"formula": "Ni3Au2Zn4", "space_group": "C2/m", "property": "electric field gradients and quadrupole couplings", "method": {"name": "r²SCAN", "program": "our DFT code", "known_error": "These runs use's own PAW data, which differ from the ground state's."}, "notes": ["The gradients are for atoms at rest. Vzz is the tensor's principal value of largest size. A coupling is the size of eQVzz/h, for the isotope's tabulated quadrupole moment Q (Stone, IAEA, INDC(NDS)-0833, 2021). A site's number counts its element's sites in the structure's order.", "Spin–orbit coupling is left out, which can move the gradients at and beside Au. In our tests it moved some heavy elements' by next to nothing, and Bi's in Bi₂Se₃ by over half."], "caution": "Some of these results are doubtful; see the notes after them.", "structure": {"cell": {"a": 8.096, "b": 3.829, "c": 7.917, "beta": 104.33}, "sites": [["Ni", "2a", 0, 0, 0], ["Ni", "4i", 0.3388, 0, 0.4397], ["Au", "4i", 0.3294, 0, 0.7766], ["Zn", "4i", 0.0142, 0, 0.3495], ["Zn", "4i", 0.3379, 0, 0.1127]], "relaxed_in": "r²SCAN", "starting_structure": "a calculated one from the Alexandria database"}, "values": {"sites": {"Ni1": {"Vzz_1e21_V_per_m2": 2.47, "asymmetry": 0.02, "isotope": "61Ni", "quadrupole_coupling_size_MHz": 9.69, "highest_NQR_line_MHz": 4.84}, "Ni2": {"Vzz_1e21_V_per_m2": -0.85, "asymmetry": 0.65, "isotope": "61Ni", "quadrupole_coupling_size_MHz": 3.31, "highest_NQR_line_MHz": 1.77}, "Au": {"Vzz_1e21_V_per_m2": 12.7, "asymmetry": 0.42, "Vzz_axis": "at 36° to its shortest bond (to Zn)", "isotope": "197Au", "quadrupole_coupling_size_MHz": 168, "highest_NQR_line_MHz": 86.3}, "Zn1": {"Vzz_1e21_V_per_m2": 1.82, "asymmetry": 0.34, "isotope": "67Zn", "quadrupole_coupling_size_MHz": 5.36, "highest_NQR_line_MHz": 1.57}, "Zn2": {"Vzz_1e21_V_per_m2": -2.59, "asymmetry": 0.1, "isotope": "67Zn", "quadrupole_coupling_size_MHz": 7.65, "highest_NQR_line_MHz": 2.29}}}, "ground_state": {"method": "r²SCAN", "program": "our DFT code", "energy_above_hull_meV_per_atom": 66, "magnetic_order": "none"}, "notes_on_the_results": {"notes": ["By Löwdin's projections in our DFT code, Au's d orbitals hold 9.73 electrons, and dxy + dx²−y² − (dxz + dyz)/2 − dz² is 0.00, with z along the axis of Vzz. These counts move charge from anions to cations, so they compare only between sites with like neighbours, and to about 0.03 electron. A positive imbalance makes Vzz more positive, but uneven p orbitals, which aren't counted, often outweigh it.", "The gradient at Au is less sure than the known error says. Those of linear gold(I) were 11 to 38% too small, and those of square-planar gold(III) up to 1.9 mm/s off, most of all where the measured one is near zero.", "The gradient at Ni1 and Ni2 is less sure than the known error says. In our repeats of gradients over 0.3 × 10²¹ V/m² that passed our other checks, our DFT code's and VASP's sizes differed by over a quarter at 17 of 48 sites of Ni, against 4% of the sites of most other elements.", "At Ni1, Ni2, Zn1 and Zn2, a coarser mesh of k-points may change the gradient by up to a quarter, or by 0.04 × 10²¹ V/m² where it is small."]}, "run_times": {"this_property": ["Our DFT code, r²SCAN single point with electric field gradients (9 atoms, 3,388 k-points): 42 s on 16 vCPUs (Intel Xeon).", "Our DFT code, r²SCAN single point with electric field gradients on a coarser k-mesh as a check (9 atoms, 1,600 k-points): 3.1 min on 4 vCPUs (Intel Xeon).", "Our DFT code, r²SCAN single point (9 atoms, 768 k-points): 25 s on 16 vCPUs (AMD EPYC).", "Together these used 30 vCPU-minutes."]}}